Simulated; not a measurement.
{"material": "amorphous Hf₈₀Zr₁₁Al₉ oxide", "family": "amorphous high-κ oxides", "design": {"base": "Hf", "second": "Al", "second_percent": 9, "third": "Zr", "third_percent": 11, "fourth": null, "fourth_percent": 0, "nitrogen": 0}, "nominal_atomic_percent": {"Al": 3.05, "Hf": 27.07, "O": 66.16, "Zr": 3.72}, "method": "One cell of this glass, which learned potentials quenched from the melt and DFT then relaxed. One cell's values scatter about the glass's. Springs kept the hot anions from pairing. So fast a quench leaves more disorder than a real glass has, and the composition may really crystallise or unmix. VASP then calculated the cells in r²SCAN+rVV10 at one k-point, without spin. A cell counts as relaxed if no force is over 0.15 eV/Å. A learned potential proposes how the ions follow a strain or a field, and directions in which it slides are pinned. That can leave one cell's modulus a fifth too high. The moduli are Voigt's averages, an upper bound. Neighbours are counted within 1.32 times the cation's usual distance to its three nearest anions, and their means are over the cations. The mean bond length averages each kind of bond's median. The formation energy is from the elements' crystals and molecules, whose runs had their own cutoff and k-meshes, with no correction. The electrons' responses are plain r²SCAN's. The spectrum is of independent electrons on a finer mesh, with the empty bands raised by HSE06's shift. Tauc's line is fitted where α is 30,000 to 200,000 per cm, and no gap is given where it ends well below the cells' lowest transitions. The index is at 633 nm, from ε∞ in a finite field, with that spectrum's dispersion.", "check_against_measurements": {"summary": "Against measurements on dense films and bulk glasses of oxides and oxynitrides, this method's mean error, and its root-mean-square error in a change, were: density 1% low and 5% (45 cases); Young's modulus 18% low and 21% (29 cases); index 1% high and 3% (34 cases); dielectric constant κ 3% low and 37% (76 cases); Tauc gap 13% low and 23% (31 cases, and 1 with no value). Over amorphous materials of all sorts, they were 1% high and 2% for 50 bond lengths, and 1% high and 13% for 53 coordination numbers. No formation energy or thermal conductivity was compared.", "properties": {"density": {"bar": "met", "least_change_taken_as_resolved": "12%"}, "Young's modulus": {"bar": "missed, with an error in a change of 21% (23% among films), against a bar of 11% and 64% for predicting no change", "least_change_taken_as_resolved": "26%"}, "refractive index": {"bar": "missed, with an error in a change of 4.1% among films, against a bar of 3.5% and 19% for predicting no change", "least_change_taken_as_resolved": "7%"}, "dielectric constant κ": {"bar": "missed, with an error in a change of 37% (45% among films), against a bar of 15% and 90% for predicting no change", "least_change_taken_as_resolved": "57%"}, "Tauc gap": {"bar": "missed, with an error in a change of 23%, against a bar of 9% and 39% for predicting no change", "least_change_taken_as_resolved": "26%"}, "mean bond length": {"bar": "missed, with an error in a change of 2.7% among films, against a bar of 2% and 22% for predicting no change", "least_change_taken_as_resolved": "4%"}, "mean coordination number": {"bar": "missed, with an error in a change of 13% (15% among films), against a bar of 10% and 69% for predicting no change", "least_change_taken_as_resolved": "17%"}}}, "atoms_in_the_cell": {"Al": 2, "Hf": 27, "O": 65, "Zr": 4}, "density_g_per_cm3": 8.644, "youngs_modulus_gpa": 157.921, "mean_coordination": 6.333, "mean_bond_length_angstrom": 2.102, "formation_energy_ev_per_atom": -3.71, "static_dielectric_constant": 18.337, "refractive_index": 2.072, "tauc_gap_ev": 5.367, "bulk_modulus_gpa": 153.683, "shear_modulus_gpa": 59.425, "electronic_dielectric_constant": 4.172, "hse06_gap_between_levels_at_gamma_ev": 5.187, "failures": [], "structure_from_the_learned_potential": {"cubic_cell_side_angstrom": 10.648, "positions_angstrom": {"Al": [[4.19, 9.205, 5.784], [9.299, 2.953, 9.936]], "Hf": [[6.298, 1.277, 5.785], [8.479, 10.63, 10.446], [2.789, 4.366, 9.884], [3.563, 3.289, 5.638], [6.118, 8.78, 2.469], [10.537, 5.371, 1.745], [9.427, 7.397, 7.071], [8.545, 5.922, 9.917], [7.069, 5.175, 2.399], [3.853, 6.513, 7.861], [6.279, 3.77, 8.299], [7.788, 4.354, 5.579], [1.211, 1.524, 9.469], [3.66, 0.406, 3.372], [9.298, 1.64, 7.234], [5.525, 1.574, 0.805], [8.81, 9.842, 4.954], [4.911, 6.437, 0.255], [1.248, 9.507, 7.365], [1.276, 7.86, 4.451], [0.502, 0.339, 1.932], [2.731, 3.524, 2.219], [4.247, 1.079, 8.453], [1.101, 7.014, 9.559], [4.628, 6.137, 4.58], [0.394, 4.784, 6.922], [9.319, 8.243, 2.073]], "O": [[4.697, 8.276, 0.944], [1.667, 8.473, 0.077], [5.082, 10.293, 6.994], [2.317, 9.794, 2.519], [10.172, 5.861, 8.481], [7.885, 8.411, 6.246], [1.608, 3.335, 5.803], [0.364, 7.09, 2.845], [8.764, 3.834, 3.613], [4.966, 2.516, 7.059], [5.308, 7.476, 8.963], [10.058, 0.94, 5.362], [1.796, 1.68, 3.333], [4.883, 9.49, 4.2], [6.543, 5.141, 6.933], [9.993, 9.731, 0.82], [1.859, 0.483, 0.42], [4.066, 2.025, 2.135], [9.216, 5.7, 6.065], [7.897, 0.241, 6.579], [0.948, 6.45, 5.86], [3.841, 4.271, 3.897], [0.928, 4.159, 3.0], [9.328, 4.243, 0.563], [9.933, 7.007, 0.288], [6.815, 5.786, 0.349], [8.056, 4.112, 9.127], [9.76, 3.335, 6.056], [10.585, 3.041, 8.598], [4.491, 0.176, 10.213], [4.816, 7.614, 6.259], [3.899, 4.751, 1.036], [5.586, 6.666, 2.512], [3.076, 7.174, 4.025], [10.597, 8.397, 8.449], [2.501, 0.091, 8.406], [2.008, 5.243, 8.174], [10.183, 1.53, 0.162], [7.33, 0.454, 4.096], [3.939, 5.169, 6.255], [6.603, 5.48, 4.346], [6.547, 3.266, 1.801], [7.192, 9.863, 9.151], [8.394, 1.57, 9.137], [3.154, 6.528, 9.899], [2.436, 9.44, 5.59], [9.798, 1.6, 2.796], [10.467, 8.832, 5.88], [6.583, 2.82, 4.549], [2.419, 7.948, 7.947], [8.689, 6.236, 2.319], [1.957, 2.972, 0.447], [7.969, 7.26, 8.539], [0.054, 0.422, 8.097], [4.205, 1.413, 5.012], [5.504, 2.343, 9.626], [1.231, 5.394, 0.262], [4.702, 4.871, 9.046], [7.564, 8.892, 1.072], [5.116, 10.528, 2.005], [7.894, 8.564, 3.569], [7.453, 2.678, 6.879], [10.338, 9.568, 3.375], [7.437, 0.995, 1.156], [2.841, 2.585, 8.715]], "Zr": [[6.554, 8.63, 7.858], [3.145, 9.537, 0.583], [7.798, 2.11, 2.978], [0.098, 2.629, 4.316]]}}, "structure_relaxed_by_dft": {"cubic_cell_side_angstrom": 10.644, "positions_angstrom": {"Al": [[4.194, 9.198, 5.779], [9.29, 2.955, 9.934]], "Hf": [[6.301, 1.277, 5.779], [8.492, 10.625, 10.434], [2.786, 4.361, 9.876], [3.563, 3.29, 5.65], [6.116, 8.78, 2.462], [10.53, 5.369, 1.751], [9.44, 7.393, 7.06], [8.544, 5.923, 9.906], [7.065, 5.172, 2.385], [3.852, 6.509, 7.856], [6.272, 3.764, 8.295], [7.781, 4.353, 5.576], [1.209, 1.522, 9.473], [3.661, 0.401, 3.373], [9.294, 1.643, 7.233], [5.52, 1.573, 0.809], [8.809, 9.836, 4.953], [4.904, 6.436, 0.252], [1.252, 9.505, 7.363], [1.27, 7.881, 4.441], [0.509, 0.332, 1.952], [2.734, 3.521, 2.214], [4.246, 1.072, 8.454], [1.1, 7.009, 9.562], [4.625, 6.125, 4.574], [0.391, 4.779, 6.924], [9.317, 8.238, 2.073]], "O": [[4.692, 8.283, 0.945], [1.661, 8.471, 0.078], [5.078, 10.295, 6.983], [2.315, 9.783, 2.527], [10.169, 5.863, 8.483], [7.894, 8.412, 6.237], [1.608, 3.342, 5.798], [0.359, 7.083, 2.849], [8.759, 3.838, 3.598], [4.972, 2.515, 7.06], [5.31, 7.465, 8.962], [10.064, 0.937, 5.367], [1.794, 1.671, 3.328], [4.886, 9.476, 4.195], [6.54, 5.149, 6.931], [9.997, 9.732, 0.833], [1.854, 0.486, 0.43], [4.052, 2.017, 2.129], [9.208, 5.688, 6.072], [7.897, 0.243, 6.574], [0.925, 6.472, 5.872], [3.832, 4.266, 3.902], [0.928, 4.152, 2.996], [9.317, 4.24, 0.566], [9.927, 7.002, 0.296], [6.812, 5.783, 0.341], [8.059, 4.113, 9.115], [9.751, 3.335, 6.051], [10.585, 3.046, 8.595], [4.483, 0.186, 10.22], [4.816, 7.611, 6.261], [3.893, 4.742, 1.032], [5.579, 6.663, 2.507], [3.066, 7.17, 4.035], [10.597, 8.393, 8.444], [2.502, 0.081, 8.422], [2.003, 5.249, 8.17], [10.174, 1.532, 0.157], [7.325, 0.452, 4.093], [3.943, 5.162, 6.26], [6.591, 5.466, 4.336], [6.536, 3.261, 1.804], [7.185, 9.863, 9.148], [8.387, 1.573, 9.127], [3.15, 6.524, 9.897], [2.441, 9.45, 5.59], [9.792, 1.589, 2.802], [10.469, 8.835, 5.876], [6.587, 2.821, 4.543], [2.419, 7.945, 7.94], [8.685, 6.235, 2.314], [1.952, 2.967, 0.445], [7.974, 7.264, 8.532], [0.05, 0.416, 8.1], [4.205, 1.422, 5.004], [5.504, 2.34, 9.619], [1.226, 5.389, 0.262], [4.697, 4.874, 9.044], [7.563, 8.885, 1.067], [5.134, 10.534, 2.012], [7.894, 8.568, 3.568], [7.45, 2.679, 6.876], [10.355, 9.553, 3.386], [7.44, 0.996, 1.137], [2.842, 2.578, 8.707]], "Zr": [[6.558, 8.617, 7.85], [3.138, 9.536, 0.585], [7.797, 2.103, 2.965], [0.096, 2.633, 4.314]]}}, "run_times": ["melt and quench on the learned potential PET-MAD-S 1.6 (with VASP's single points, to correct its pressure), 6 runs (98 to 103 atoms): 5,572 to 10,737 s each on 4 vCPUs (AMD EPYC, Intel Xeon).", "r²SCAN+rVV10 relaxation in VASP, 6 runs (98 to 103 atoms): 286 to 463 s each on 16 vCPUs (AMD EPYC, Intel Xeon).", "r²SCAN response to a field in VASP, 4 runs (98 to 103 atoms): 1,055 to 2,575 s each on 16 vCPUs (AMD EPYC, Intel Xeon).", "r²SCAN+rVV10 force constants in VASP, 4 runs (98 to 103 atoms): 808 to 1,071 s each on 16 vCPUs (AMD EPYC).", "r²SCAN+rVV10 elastic constants in VASP, 5 runs (98 to 103 atoms): 805 to 1,424 s each on 16 vCPUs (AMD EPYC).", "HSE06 levels in VASP, 4 runs (98 to 103 atoms): 205 to 630 s each on 16 vCPUs (AMD EPYC).", "r²SCAN optical spectrum in VASP, 4 runs (98 to 103 atoms): 458 to 2,298 s each on 16 vCPUs (AMD EPYC, Intel Xeon).", "r²SCAN+rVV10 elastic constants in VASP, with no result: 928 s on 16 vCPUs (AMD EPYC)."]}